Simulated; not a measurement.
{"reaction": "[Bi(C₆H₆O₇)(H₂O)₅]⁺ ⇌ [Bi(C₆H₅O₇)(H₂O)₄] + H₂O + H⁺", "what": "Loss of a proton from Bi(III) with 1 × citrate, at a net charge of +1", "ligand": {"name": "citrate", "as_a_neutral_molecule": "C₆H₈O₇", "SMILES_without_its_movable_protons,_and_with_its_donors_numbered": "[O-:1]C(CC([O-:4])=[O:5])(CC([O-:6])=[O:7])C([O-:2])=[O:3]"}, "about": "An equilibrium in water at 25 °C and infinite dilution, of the sort that decides what wet etches, cleans and polishes dissolve and keep in solution. A complex here has one central atom, and is given in its lowest form found, with whatever number of bound waters that has. Ions and ligands are crossed to fill series, so many of these species would really precipitate, polymerise or react further, or form too slowly to be seen, and none of that is considered.", "series": ["Loss of a proton from M(III) with 1 × citrate, at a net charge of +1", "Loss of a proton from Bi(III) with 1 × L, at a net charge of +1", "Loss of a proton from Bi(III) with n × citrate, at a net charge of +4 − 3n", "Loss of a proton from Bi(III) with 1 × citrate, at a net charge of q"], "method": {"solvent": "There are two models of the water, both inside a continuum. The fuller one gives each solute 12 explicit outer waters, beyond any that are bound to its centre. The other has no outer waters. The continuum has no hydrogen bonds, and hydrates small or highly charged ions too weakly, so without outer waters a reaction that neutralises charge is often too favourable by many powers of ten.", "structures": "The learned potential OrbMol-v2, with a cheap continuum and corrections from DFT, searched the number of bound waters, the donors, the protons' places, the shape and the conformation. The lowest forms were then relaxed in B3LYP-D4 by PySCF, in C-PCM water with SMD's radii, with def2-SVP on H to F, def2-TZVP on heavier atoms (less the main groups' f functions), and diffuse functions on N, chalcogens and halogens. They were ranked by their free energy in ωB97M-V, the main method, less 8 kJ/mol for each bound water, which is our estimate of its gain from outer waters. The lowest was given outer waters, as were any close second and any likely form with one or two more bound waters, which may last only among outer ones. The lowest of those was then taken, by that method and the potential's vibrations, or by DFT's own where those were in doubt. It's used in every method. The model with no outer waters uses the form from which that cluster was begun, which needn't be its own lowest. Except under its clusters, a species is described below as it is with no outer waters.", "outer_waters": "The learned potential searched about 250 arrangements of the outer waters on that form, and B3LYP-D4 relaxed the whole of the likeliest cluster in which the solute keeps its protons and ligands. Its vibrations are from one-sided differences of DFT's forces, less the potential's estimate of their anharmonic error. A solute X has the chemical potential of X(H₂O)₁₂, less that of (H₂O)₁₂ at a twelfth of the liquid's concentration. One minimum so stands for the liquid's many arrangements. Bound waters may come off as it relaxes, which leaves more than 12 outer ones, and those further ones are subtracted at water's own chemical potential. The solute's conformation isn't searched again among the waters, so it may keep an inner hydrogen bond that they would really open. A free ligand, or an ion with only water's ligands, usually has the mean of two or three independent searches. Any CCSD(T) value with outer waters is ωB97M-V's, plus what CCSD(T) changes in the reaction without them, in which each proton is for this counted as H₃O⁺ less H₂O. There is none if a species has another form among the waters.", "free_energies": "All methods share the terms for nuclear motion: a rigid rotor with B3LYP-D4's unscaled harmonic vibrations, from differences of its forces, with Grimme's free-rotor entropy for modes under about 100 cm⁻¹. Small imaginary wavenumbers, which waters' nearly free turns often give, count as real. The terms include the spin's multiplicity and the symmetry number, which for a complex and its clusters is that of its donors on the nearest ideal polyhedron, halved if it's chiral and its ligand isn't. A linear complex has the whole molecule's, if that is larger. Other forms, conformers and orbital degeneracy aren't counted. Solutes are at 1 mol/L, and water is the pure liquid.", "energies": "Final energies are single points by PySCF, in the def2-TZVPD basis with density fitting, in SMD's continuum of water at 25 °C, with SMD18's radii for Br and I and at least 2 Å for each metal. Elements past Kr have def2's scalar-relativistic core potentials, and there is no other relativity, no spin–orbit coupling and no counterpoise correction. The second continuum is C-PCM, with 1.2 times the van der Waals radii (1.32 Å for H, and at least 2.4 Å for metals) and no surface tensions. The values in a vacuum are on the same structures. There most ions with two or more negative charges don't bind their last electrons, which only the basis holds in.", "water": "With outer waters, a water molecule's chemical potential is the step from (H₂O)₁₂ to (H₂O)₁₃, by the means of about 16 searches of each. Without them, it's that of one molecule in the continuum, at 55.34 mol/L.", "protons": "With outer waters, the proton's chemical potential is calculated, as the step from (H₂O)₁₂ to H⁺(H₂O)₁₂. Without them it isn't calculated: its hydration free energy is −1112.5 kJ/mol, which Tissandier and colleagues derived from measurements (as given by Kelly, Cramer and Truhlar, J. Phys. Chem. B 111, 408).", "properties": "Charges, spins and Wiberg's bond orders are of ωB97M-V's orbitals in SMD, in intrinsic atomic orbitals that are built on the free atoms' Hartree–Fock orbitals. The frontier levels are that calculation's too, where the lowest empty one is often a diffuse state, and the dipole is about the centre of mass.", "tests": "Of 464 species that were searched again with twice the starts, 13 came out over 14 kJ/mol lower with outer waters, which is 2.5 powers of ten in a constant, and 13 as much higher. The largest fall was 25 kJ/mol. Of 925 searches of outer waters on ions that had several, 1 ended over 25 kJ/mol above their middle one, or the lower of two. Such a stray is left out, but wouldn't be noticed in a complex with a ligand, which nearly always has only one. In 189 reactions with no outer waters, ωB97M-V/def2-QZVPPD was 2.9 kJ/mol from the main method on average (4.2% of their free energies' mean size). In 189 reactions with no outer waters, ωB97M-V by Psi4 was 0.9 kJ/mol from the main method on average (1.3% of their free energies' mean size).", "runs": "The runs below include those on rival forms, whose warnings needn't apply to the forms that are used."}, "results": [{"model": "with 12 outer waters", "equation": "[Bi(C₆H₆O₇)(H₂O)₅]⁺ ⇌ [Bi(C₆H₅O₇)(H₂O)₄] + H₂O + H⁺", "known_error": "Against 183 pKa values of complexes and oxoacids that were measured, or follow from measured constants, ωB97M-V's values with 12 outer waters were 1.6 powers of ten off on average (26% of their mean size), with a mean error of −0.3. The other methods' average misses were: PBE0-D3(BJ) 2.2, r²SCAN-D4 2.6, CCSD(T) 2.1 (on 81). Between like-charged cases that differ only in the ion or the ligand, the 1548 changes were off by 55% of their measured mean size, and 90% of the 1221 of a power of ten or more had the right sign. Within one oxidation state, the 563 changes were off by 80% of their measured mean size, and 85% of the 362 of a power of ten or more had the right sign. The check of ωB97M-V, whose marks were 2 powers of ten, 50% and 85%, was missed. For the 50 with this case's charges, the mean error was −0.1, with a standard deviation of 2.5. For the 4 with this ion, the mean error was +0.4. For the 13 with this ligand, the mean error was −0.9, with a standard deviation of 1.4.", "scatter": "Independent searches of one solute's outer waters scatter by about 6 kJ/mol, which here is a standard deviation of about 1.4 in the value.", "pKa": {"ωB97M-V": 0.5, "PBE0-D3(BJ)": -1.8, "r²SCAN-D4": -1.3}, "agreement": "The 3 methods differ in sign, and span 2.3. They share the structures and the model of the water, whose errors aren't in that spread."}, {"model": "with no outer waters", "equation": "[Bi(C₆H₆O₇)(H₂O)₅]⁺ ⇌ [Bi(C₆H₅O₇)(H₂O)₄] + H₂O + H⁺", "known_error": "Against 184 pKa values of complexes and oxoacids that were measured, or follow from measured constants, ωB97M-V's values with no outer waters were 3.7 powers of ten off on average (61% of their mean size), with a mean error of −1.6. The other methods' average misses were: PBE0-D3(BJ) 3.7, r²SCAN-D4 3.6, LC-ωPBE-D3(BJ) 3.8, CCSD(T) 4.3 (on 98). Between like-charged cases that differ only in the ion or the ligand, the 1583 changes were off by 91% of their measured mean size, and 87% of the 1256 of a power of ten or more had the right sign. Within one oxidation state, the 564 changes were off by 118% of their measured mean size, and 85% of the 363 of a power of ten or more had the right sign. The check of ωB97M-V, whose marks were 2 powers of ten, 50% and 85%, was missed. For the 50 with this case's charges, the mean error was −2.6, with a standard deviation of 3.1. For the 4 with this ion, the mean error was −2.9. For the 13 with this ligand, the mean error was −1.4, with a standard deviation of 2.1.", "pKa": {"ωB97M-V": -4.3, "PBE0-D3(BJ)": -2.4, "r²SCAN-D4": -3.0, "LC-ωPBE-D3(BJ)": -2.9}, "agreement": "The 4 methods agree in sign, and span 1.9, or 44% of ωB97M-V's value. They share the structures and the model of the water, whose errors aren't in that spread.", "in_another_continuum": {"ωB97M-V in C-PCM": -6.1}}], "free_energy's_parts_kJ_per_mol": {"ωB97M-V energy in a vacuum": 1003.1, "ωB97M-V SMD solvation": 166.5, "the protons' cited hydration": -1112.5, "B3LYP-D4 nuclear motion, with spin and symmetry": -81.8, "total with no outer waters": -24.7, "ωB97M-V change to the model with outer waters": 27.8, "total with 12 outer waters": 3.1}, "species": [{"species": "[Bi(C₆H₆O₇)(H₂O)₅]⁺", "spin": "singlet", "coordination_number": 8, "shape": "distorted dodecahedral", "bonds_to_the_centre": [{"donor": "carboxyl O (like atom 4) of C₆H₆O₇", "B3LYP-D4_lengths_Å": [2.296], "ωB97M-V_bond_orders": [0.39]}, {"donor": "carboxyl O (like atom 2) of C₆H₆O₇", "B3LYP-D4_lengths_Å": [2.301], "ωB97M-V_bond_orders": [0.39]}, {"donor": "alcohol OH of C₆H₆O₇", "B3LYP-D4_lengths_Å": [2.489], "ωB97M-V_bond_orders": [0.22]}, {"donor": "H₂O", "B3LYP-D4_lengths_Å": [2.522, 2.631, 2.64, 2.641, 2.68], "ωB97M-V_bond_orders": [0.23, 0.17, 0.17, 0.17, 0.15]}], "ωB97M-V_charges_e": {"Bi": 1.8, "C₆H₆O₇": -1.32, "H₂O, on average": 0.11}, "the_ligands'_movable_protons_are_on": {"alcohol O, bound to the centre": 1, "carboxyl O (like atom 4)": 1}, "most_positive_proton": {"on": "O", "ωB97M-V_charge_e": 0.436, "B3LYP-D4_bond_length_Å": 0.978}, "ωB97M-V_levels_eV": {"highest filled": -10.135, "lowest empty": 0.526}, "ωB97M-V_dipole_D": 22.62, "ωB97M-V_SMD_solvation_energy_kJ_per_mol": -493.4, "B3LYP-D4_zero_point_energy_kJ_per_mol": 654.9, "symmetry_number": 0.5, "searched": {"relaxations by the learned potential": 308, "constitutions ranked by DFT": 32, "forms that DFT began to relax": 9}, "other_forms": [{"form": "[Bi(C₆H₆O₇)(H₂O)₄]⁺", "spin": "singlet", "shape": "pentagonal bipyramidal", "donors": {"alcohol OH of C₆H₆O₇": 1, "carboxyl O (like atom 4) of C₆H₆O₇": 1, "carboxyl O (like atom 2) of C₆H₆O₇": 1, "H₂O": 4}, "the_ligands'_movable_protons_are_on": {"alcohol O, bound to the centre": 1, "carboxyl O (like atom 4)": 1}, "free_energy_above_it_with_no_outer_waters_kJ_per_mol": {"ωB97M-V": -0.6, "PBE0-D3(BJ)": -1.7, "r²SCAN-D4": 1.9, "LC-ωPBE-D3(BJ)": -3.9}}, {"form": "[Bi(C₆H₆O₇)(H₂O)₃]⁺", "spin": "singlet", "shape": "pentagonal pyramidal", "donors": {"alcohol OH of C₆H₆O₇": 1, "carboxyl O (like atom 4) of C₆H₆O₇": 1, "carboxyl O (like atom 2) of C₆H₆O₇": 1, "H₂O": 3}, "the_ligands'_movable_protons_are_on": {"alcohol O, bound to the centre": 1, "carboxyl O (like atom 4)": 1}, "free_energy_above_it_with_no_outer_waters_kJ_per_mol": {"ωB97M-V": -2.7, "PBE0-D3(BJ)": -0.7, "r²SCAN-D4": 2.8, "LC-ωPBE-D3(BJ)": -7.8}}], "B3LYP-D4_harmonic_wavenumbers_cm⁻¹": "24 26 35 45 46 49 53 60 61 68 81 95 99 103 107 113 118 136 146 160 168 172 179 194 195 204 210 217 230 246 280 294 314 363 370 373 381 389 396 421 431 448 469 491 509 514 536 536 540 594 628 670 713 732 822 843 883 890 900 941 956 1076 1090 1167 1181 1215 1283 1288 1321 1362 1383 1388 1398 1418 1435 1557 1562 1568 1570 1580 1616 1663 1715 3061 3066 3131 3164 3500 3677 3725 3735 3736 3748 3748 3816 3816 3819 3827 3828", "B3LYP-D4_atoms_Å": "Bi 0.000 0.000 0.000; O 1.661 1.826 0.314; C 1.843 2.549 -0.915; C 2.862 1.781 -1.766; C 2.633 0.300 -2.072; O 1.767 -0.396 -1.412; O 3.352 -0.214 -2.940; C 2.390 3.950 -0.605; C 1.479 4.744 0.296; O 1.549 6.053 0.114; O 0.758 4.229 1.143; C 0.484 2.661 -1.672; O 0.338 3.550 -2.514; O -0.417 1.787 -1.388; H 3.833 1.828 -1.247; H 2.994 2.303 -2.723; H 3.350 3.845 -0.072; H 2.585 4.502 -1.531; O 1.542 -0.561 2.056; O 0.209 -2.615 0.295; O -0.945 -1.089 -2.069; O -2.640 0.020 0.074; O -1.080 1.695 1.774; H 1.279 2.460 0.962; H 0.974 6.513 0.758; H 1.975 0.240 2.392; H 1.022 -0.898 2.805; H 0.993 -2.828 0.828; H 0.358 -3.057 -0.557; H -1.663 -1.715 -1.875; H -0.254 -1.616 -2.505; H -3.031 -0.848 0.266; H -2.797 0.556 0.870; H -0.850 2.624 1.601; H -0.761 1.522 2.675", "forms_compared_with_outer_waters": {"about": "Each is from its own search, and as DFT left it. Their free energies are by ωB97M-V and the learned potential's vibrations, and are unsure by about 10 kJ/mol. ", "forms": [{"form": "[Bi(C₆H₆O₇)(H₂O)₅]⁺", "spin": "singlet", "shape": "dodecahedral", "donors": {"alcohol OH of C₆H₆O₇": 1, "carboxyl O (like atom 4) of C₆H₆O₇": 1, "carboxyl O (like atom 2) of C₆H₆O₇": 1, "H₂O": 5}, "the_ligands'_movable_protons_are_on": {"alcohol O, bound to the centre": 1, "carboxyl O (like atom 4)": 1}, "free_energy_kJ_per_mol": 0}, {"form": "[Bi(C₆H₆O₇)(H₂O)₃]⁺", "spin": "singlet", "shape": "pentagonal pyramidal", "donors": {"alcohol OH of C₆H₆O₇": 1, "carboxyl O (like atom 4) of C₆H₆O₇": 1, "carboxyl O (like atom 2) of C₆H₆O₇": 1, "H₂O": 3}, "the_ligands'_movable_protons_are_on": {"alcohol O, bound to the centre": 1, "carboxyl O (like atom 4)": 1}, "free_energy_kJ_per_mol": 16}]}, "its_clusters_with_outer_waters": [{"hydrogen_bonds_given_to_the_outer_waters": 10, "hydrogen_bonds_taken_from_them": 6, "ωB97M-V_charge_on_them_e": 0.34, "B3LYP-D4_bonds_to_the_centre_Å": {"carboxyl O (like atom 4) of C₆H₆O₇": [2.301], "carboxyl O (like atom 2) of C₆H₆O₇": [2.311], "alcohol OH of C₆H₆O₇": [2.569], "H₂O": [2.483, 2.608, 2.614, 2.648, 2.668]}, "ωB97M-V_chemical_potential_less_that_with_no_outer_waters_kJ_per_mol": -32.2}], "the_first_cluster's_B3LYP-D4_atoms_Å": "Bi 0.000 0.000 0.000; O 1.596 1.982 0.354; C 1.694 2.753 -0.846; C 2.737 2.086 -1.754; C 2.689 0.577 -1.970; O 1.798 -0.161 -1.427; O 3.580 0.084 -2.696; C 2.161 4.185 -0.522; C 1.160 4.936 0.320; O 1.022 6.203 0.032; O 0.537 4.363 1.219; C 0.297 2.805 -1.530; O 0.022 3.761 -2.272; O -0.519 1.855 -1.277; H 3.736 2.297 -1.339; H 2.712 2.561 -2.746; H 3.096 4.117 0.058; H 2.376 4.736 -1.444; O 1.876 -0.557 1.733; O 0.306 -2.650 0.069; O -0.840 -0.848 -2.177; O -2.631 0.173 0.238; O -0.602 1.592 1.976; H 1.110 2.519 1.019; H 0.325 6.674 0.615; H 2.269 0.270 2.050; H 1.465 -0.995 2.526; H 1.259 -2.803 0.299; H 0.244 -2.974 -0.858; H -1.812 -1.037 -2.199; H -0.371 -1.673 -2.447; H -2.865 -0.346 1.053; H -2.824 1.109 0.460; H -1.362 2.109 1.630; H -0.936 1.093 2.760; O -2.626 4.308 -1.559; H -1.740 4.118 -1.942; H -3.258 3.972 -2.213; O -1.826 5.105 2.392; H -0.940 4.807 2.077; H -1.806 5.005 3.356; O 3.008 -2.799 0.465; H 3.217 -2.682 -0.488; H 2.910 -1.899 0.837; O 3.310 -2.608 -2.338; H 4.003 -3.095 -2.807; H 3.457 -1.646 -2.545; O -1.380 0.061 4.100; H -1.522 0.411 4.992; H -0.636 -0.590 4.162; O 0.559 -1.796 3.740; H 1.031 -2.298 4.422; H -0.035 -2.447 3.267; O -3.081 -1.278 2.467; H -3.984 -1.421 2.788; H -2.609 -0.773 3.174; O -1.146 -3.294 2.302; H -1.910 -2.676 2.315; H -0.712 -3.145 1.430; O -2.830 2.956 0.860; H -2.679 3.689 1.495; H -2.735 3.385 -0.024; O 0.627 -3.112 -2.628; H 1.610 -2.995 -2.630; H 0.431 -3.855 -3.218; O -3.550 -1.001 -2.029; H -3.942 -1.861 -1.816; H -3.401 -0.560 -1.157; O -0.815 7.464 1.368; H -1.308 6.757 1.848; H -0.464 8.049 2.058"}, {"species": "[Bi(C₆H₅O₇)(H₂O)₄]", "spin": "singlet", "coordination_number": 7, "shape": "distorted capped trigonal prismatic", "bonds_to_the_centre": [{"donor": "alcohol O of C₆H₅O₇", "B3LYP-D4_lengths_Å": [2.181], "ωB97M-V_bond_orders": [0.53]}, {"donor": "carboxyl O (like atom 2) of C₆H₅O₇", "B3LYP-D4_lengths_Å": [2.321], "ωB97M-V_bond_orders": [0.37]}, {"donor": "carboxyl O (like atom 4) of C₆H₅O₇", "B3LYP-D4_lengths_Å": [2.321], "ωB97M-V_bond_orders": [0.37]}, {"donor": "H₂O", "B3LYP-D4_lengths_Å": [2.614, 2.634, 2.658, 2.695], "ωB97M-V_bond_orders": [0.18, 0.17, 0.16, 0.15]}], "ωB97M-V_charges_e": {"Bi": 1.76, "C₆H₅O₇": -2.15, "H₂O, on average": 0.1}, "the_ligands'_movable_protons_are_on": {"carboxyl O (like atom 4)": 1}, "most_positive_proton": {"on": "O", "ωB97M-V_charge_e": 0.427, "B3LYP-D4_bond_length_Å": 0.971}, "ωB97M-V_levels_eV": {"highest filled": -9.777, "lowest empty": 0.641}, "ωB97M-V_dipole_D": 23.73, "ωB97M-V_SMD_solvation_energy_kJ_per_mol": -296.2, "B3LYP-D4_zero_point_energy_kJ_per_mol": 555.9, "symmetry_number": 0.5, "searched": {"relaxations by the learned potential": 308, "constitutions ranked by DFT": 32, "forms that DFT began to relax": 9}, "other_forms": [{"form": "[Bi(C₆H₅O₇)(H₂O)₃]", "spin": "singlet", "shape": "octahedral", "donors": {"alcohol O of C₆H₅O₇": 1, "carboxyl O (like atom 4) of C₆H₅O₇": 1, "carboxyl O (like atom 2) of C₆H₅O₇": 1, "H₂O": 3}, "the_ligands'_movable_protons_are_on": {"carboxyl O (like atom 4)": 1}, "free_energy_above_it_with_no_outer_waters_kJ_per_mol": {"ωB97M-V": -5.1, "PBE0-D3(BJ)": -8.4, "r²SCAN-D4": -3.2, "LC-ωPBE-D3(BJ)": -9.6}}, {"form": "[Bi(C₆H₅O₇)(H₂O)₂]", "spin": "singlet", "shape": "square pyramidal", "donors": {"alcohol O of C₆H₅O₇": 1, "carboxyl O (like atom 4) of C₆H₅O₇": 1, "carboxyl O (like atom 2) of C₆H₅O₇": 1, "H₂O": 2}, "the_ligands'_movable_protons_are_on": {"carboxyl O (like atom 4)": 1}, "free_energy_above_it_with_no_outer_waters_kJ_per_mol": {"ωB97M-V": -10.3, "PBE0-D3(BJ)": -7.3, "r²SCAN-D4": -2.7, "LC-ωPBE-D3(BJ)": -12.7}}], "B3LYP-D4_harmonic_wavenumbers_cm⁻¹": "29 34 43 47 51 56 65 68 76 84 84 96 109 112 124 125 149 162 174 178 181 188 203 224 230 251 284 321 323 326 371 378 387 388 407 424 432 449 462 503 539 561 572 618 678 714 739 826 847 898 908 940 950 969 1070 1094 1160 1202 1270 1295 1323 1338 1367 1383 1395 1402 1487 1559 1564 1566 1574 1608 1652 1741 2826 3056 3060 3121 3162 3747 3748 3750 3752 3826 3828 3829 3832", "B3LYP-D4_atoms_Å": "Bi 0.000 0.000 0.000; O -0.815 0.785 -1.864; C -2.200 0.526 -2.025; C -2.423 -0.901 -2.562; C -1.938 -2.080 -1.720; O -1.127 -1.893 -0.732; O -2.331 -3.215 -2.035; C -2.757 1.542 -3.043; C -2.470 2.995 -2.711; O -3.235 3.906 -2.993; O -1.307 3.243 -2.126; C -2.944 0.675 -0.660; O -2.211 0.584 0.393; O -4.169 0.841 -0.637; H -1.899 -0.976 -3.529; H -3.491 -1.060 -2.770; H -2.272 1.344 -4.014; H -3.837 1.416 -3.178; O -0.080 2.376 1.088; O -0.734 -1.073 2.360; O 1.685 -1.351 -1.508; O 1.873 1.580 -1.030; H -0.971 2.510 1.451; H 1.210 -2.123 -1.857; H -1.688 -1.254 2.331; H 1.692 2.482 -0.718; H 2.747 1.363 -0.667; H -0.323 -1.942 2.494; H 0.520 2.458 1.847; H -0.856 2.348 -1.947; H 1.935 -0.836 -2.292", "forms_compared_with_outer_waters": {"about": "Each is from its own search, and as DFT left it. Their free energies are by ωB97M-V and the learned potential's vibrations, and are unsure by about 10 kJ/mol. ", "forms": [{"form": "[Bi(C₆H₅O₇)(H₂O)₄]", "spin": "singlet", "shape": "capped trigonal prismatic", "donors": {"alcohol O of C₆H₅O₇": 1, "carboxyl O (like atom 4) of C₆H₅O₇": 1, "carboxyl O (like atom 2) of C₆H₅O₇": 1, "H₂O": 4}, "the_ligands'_movable_protons_are_on": {"carboxyl O (like atom 4)": 1}, "free_energy_kJ_per_mol": 0}, {"form": "[Bi(C₆H₅O₇)(H₂O)₅]", "spin": "singlet", "shape": "dodecahedral", "donors": {"alcohol O of C₆H₅O₇": 1, "carboxyl O (like atom 4) of C₆H₅O₇": 1, "carboxyl O (like atom 2) of C₆H₅O₇": 1, "H₂O": 5}, "the_ligands'_movable_protons_are_on": {"carboxyl O (like atom 4)": 1}, "free_energy_kJ_per_mol": 2}, {"form": "[Bi(C₆H₅O₇)(H₂O)₂]", "spin": "singlet", "shape": "square pyramidal", "donors": {"alcohol O of C₆H₅O₇": 1, "carboxyl O (like atom 4) of C₆H₅O₇": 1, "carboxyl O (like atom 2) of C₆H₅O₇": 1, "H₂O": 2}, "the_ligands'_movable_protons_are_on": {"carboxyl O (like atom 4)": 1}, "free_energy_kJ_per_mol": 6}]}, "its_clusters_with_outer_waters": [{"hydrogen_bonds_given_to_the_outer_waters": 8, "hydrogen_bonds_taken_from_them": 9, "ωB97M-V_charge_on_them_e": 0.07, "B3LYP-D4_bonds_to_the_centre_Å": {"alcohol O of C₆H₅O₇": [2.268], "carboxyl O (like atom 2) of C₆H₅O₇": [2.3], "carboxyl O (like atom 4) of C₆H₅O₇": [2.374], "H₂O": [2.553, 2.569, 2.605, 2.656]}, "ωB97M-V_chemical_potential_less_that_with_no_outer_waters_kJ_per_mol": -20.4}], "the_first_cluster's_B3LYP-D4_atoms_Å": "Bi 0.000 0.000 0.000; O -0.282 0.089 -2.248; C -1.618 -0.155 -2.651; C -1.836 -1.667 -2.837; C -1.350 -2.517 -1.670; O -1.217 -1.971 -0.518; O -1.118 -3.730 -1.861; C -1.868 0.588 -3.987; C -1.528 2.062 -3.903; O -2.226 2.953 -4.374; O -0.398 2.347 -3.277; C -2.605 0.409 -1.585; O -2.117 0.771 -0.464; O -3.817 0.509 -1.858; H -1.314 -1.997 -3.747; H -2.907 -1.884 -2.985; H -1.204 0.143 -4.747; H -2.904 0.469 -4.320; O -0.183 2.344 0.995; O -1.063 -0.719 2.225; O 1.940 -1.793 -0.281; O 2.036 1.293 -0.986; H -1.068 2.549 1.392; H 1.564 -2.681 -0.066; H -2.016 -0.427 2.306; H 1.802 2.248 -1.017; H 2.711 1.177 -0.284; H -1.042 -1.710 2.289; H 0.503 2.299 1.717; H -0.088 1.481 -2.810; H 2.029 -1.779 -1.269; O 1.834 1.881 2.719; H 1.376 1.304 3.377; H 2.395 1.268 2.198; O 0.399 0.190 4.349; H -0.193 0.646 4.966; H -0.187 -0.141 3.623; O 0.803 3.828 -1.090; H 0.290 3.557 -1.872; H 0.331 3.418 -0.328; O -5.276 -0.217 0.408; H -5.481 -1.154 0.274; H -4.799 0.058 -0.409; O 0.648 -4.193 0.203; H 1.088 -5.054 0.145; H -0.008 -4.164 -0.541; O -2.730 2.862 1.804; H -3.248 3.025 0.969; H -2.920 3.613 2.386; O -0.835 -3.416 2.408; H -0.277 -3.746 1.664; H -0.359 -3.665 3.214; O -3.522 0.288 2.509; H -3.286 1.228 2.335; H -4.140 0.054 1.776; O 1.753 -1.545 -2.993; H 0.994 -0.925 -2.846; H 2.441 -1.010 -3.416; O 3.411 0.136 1.122; H 4.343 -0.051 1.306; H 3.038 -0.684 0.726; O -4.135 3.200 -0.504; H -3.582 3.750 -1.109; H -4.162 2.319 -0.924; O -2.559 4.779 -2.161; H -2.402 4.282 -2.989; H -1.680 4.860 -1.756"}], "run_times": ["a search by a learned potential (OrbMol-v2, with a cheap continuum), with single points and forces by B3LYP-D4 in C-PCM water in PySCF, 2 runs (37 to 41 atoms): 1,407 to 1,933 s each on 16 vCPUs (AMD EPYC).", "relaxation of the likeliest forms by B3LYP-D4 in C-PCM water, in PySCF, 2 runs (37 to 41 atoms): 1,288 to 1,847 s each on 16 vCPUs (AMD EPYC, Intel Xeon).", "a search by a learned potential (OrbMol-v2, with a cheap continuum), with single points by B3LYP-D4 in C-PCM water in PySCF (3 atoms): 18 s on 8 vCPUs (AMD EPYC).", "relaxation of the likeliest forms by B3LYP-D4 in C-PCM water, in PySCF (3 atoms): 17 s on 4 vCPUs (AMD EPYC).", "vibrations by B3LYP-D4 in C-PCM water, in PySCF (3 atoms): 5 s on 4 vCPUs (AMD EPYC).", "def2-TZVPD single points in PySCF, in four functionals in SMD water, and in ωB97M-V also in C-PCM and a vacuum (3 atoms): 11 s on 4 vCPUs (AMD EPYC).", "def2-TZVPD single points in PySCF, in four functionals in SMD water, and in ωB97M-V also in C-PCM and a vacuum, 3 runs (35 to 38 atoms): 934 to 1,272 s each on 16 vCPUs (AMD EPYC, Intel Xeon).", "def2-TZVPD single points in PySCF, in four functionals in SMD water, and in ωB97M-V also in C-PCM and a vacuum, 5 runs (25 to 32 atoms): 774 to 1,631 s each on 8 vCPUs (AMD EPYC, Intel Xeon).", "vibrations by B3LYP-D4 in C-PCM water, in PySCF, 3 runs (25 to 29 atoms): 1,096 to 1,467 s each on 16 vCPUs (AMD EPYC).", "vibrations by B3LYP-D4 in C-PCM water, in PySCF, 3 runs (31 to 35 atoms): 1,099 to 2,459 s each on 32 vCPUs (AMD EPYC).", "a search of outer waters by a learned potential (OrbMol-v2, with a cheap continuum), 5 runs (61 to 71 atoms): 1,048 to 1,939 s each on 32 vCPUs (AMD EPYC, Intel Xeon).", "relaxation with outer waters by B3LYP-D4 in C-PCM water, in PySCF, 5 runs (61 to 71 atoms): 1,027 to 2,299 s each on 32 vCPUs (AMD EPYC, Intel Xeon).", "def2-TZVPD single points in PySCF, in three functionals in SMD water, 4 runs (65 to 71 atoms): 995 to 1,627 s each on 60 vCPUs (AMD EPYC, Intel Xeon).", "vibrations with outer waters by B3LYP-D4 in C-PCM water, in PySCF, 10 runs (67 to 71 atoms): 3,198 to 8,031 s each on 32 vCPUs (AMD EPYC, Intel Xeon).", "a search for forms with more bound waters by a learned potential (OrbMol-v2, with a cheap continuum), with single points by B3LYP-D4 in C-PCM water in PySCF (34 atoms): 238 s on 8 vCPUs (AMD EPYC).", "def2-TZVPD single points in PySCF, in three functionals in SMD water (61 atoms): 1,510 s on 32 vCPUs (AMD EPYC)."]}